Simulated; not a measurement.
{"step": "Rh(EtCp)(chd)* → Rh(chd)* + (EtCp)*", "abbreviations": {"EtCp": "ethylcyclopentadienyl, C7H9", "chd": "1,3-cyclohexadiene, C6H8"}, "face": "Rh(211)", "about": "Part of a network of reactions for the thermal atomic layer deposition of Rh on itself. The slab was cut from the crystal at rev-vdW-DF2's lattice (a = 3.811 Å), and is 8.4 Å thick, with its lowest 50% of atoms held. It has (111) terraces three atoms wide, between (100) steps. In rev-vdW-DF2's tests of this slab with Cl, CO and an adatom, a finer k-mesh than the energies' moved an energy of adsorption by up to 0.02 eV (1.3%), a wider cell (where the site was the same) by 0.006 eV (0.4%), and more held layers by 0.03 eV (1.7%), where the percentages are of those energies' mean size. The clean slab has no moment in rev-vdW-DF2, but r²SCAN+rVV10 has a magnetic state that is 2 meV an atom lower, which isn't used.", "method": "Plane-wave PAW DFT in our DFT code. rev-vdW-DF2 made the structures and vibrations, from starts that learned potentials proposed, and r²SCAN+rVV10, optB88-vdW and RPBE are single points on those structures. optB88-vdW is close kin to rev-vdW-DF2, so their agreement shows little, and RPBE has no dispersion, so it binds large fragments too weakly. A star marks what is adsorbed. Each fragment is alone in its cell on a clean face, where a film that grows is crowded and rough. Energies are electronic, with no zero-point energy unless they say so. The slab is Rh120, with its lowest 60 atoms held, in a cell of 1.78 nm² by 25 Å, with a dipole correction. Its k-mesh is 2×2 shifted for structures and 2×2 shifted for energies, which are extrapolated from a Gaussian smearing of 0.2 eV. Each energy had a search for lower electronic states. rev-vdW-DF2's also tested for a magnet, and the other methods have spin only where it found one. Wavenumbers are with the slab held still, so by the reduced mass the stretch of a bond to one of its atoms is too low, by up to about half where that atom is much the lighter. Reactants and products are each at their lowest found, and apart, from runs that aren't among those timed here. For a metal complex that any cycle doses, a whole silane, H2, O2, O3 and N2O, that is only among the forms in which it lands from the gas. Free molecules and solids were relaxed in rev-vdW-DF2 too, in cells and meshes of their own, and each method has one cutoff for them and the slab. Atoms count as bonded within 1.22 times the sum of their covalent radii plus 0.1 Å, and hollows of different stacking aren't told apart.", "search": "The learned potential PET-MAD began 32 scans, and refined the lowest. Another learned potential climbed from 32 copies of the lowest tops. DFT tried 1 of the lowest paths, and a lower one may exist. Moves between sites and conformers are taken to be faster than the step. One calculator jumped between all these structures, which is the likely cause of any warning on its trajectory's energy.", "known_errors": ["Against 15 barriers of small molecules on Ru, Rh, Ir and NiAl, derived from measurements (three are those of functionals that match molecular beams, one of them RPBE), the mean absolute error was 0.41 eV (46% of the mean size) in rev-vdW-DF2, 0.50 (55%) in r²SCAN+rVV10, 0.35 (39%) in optB88-vdW and 0.16 (18%) in RPBE. On average rev-vdW-DF2 put the 7 from the gas 0.56 eV (77%) too low, the 5 splittings on the surface 0.29 eV (31%) too low and the 3 recombinations 0.28 eV (22%) too high. In rev-vdW-DF2, 29 differences between them of over 0.2 eV (0.87 on average) were 58% off, and 86% had the right sign. So rev-vdW-DF2 missed our pass mark (0.2 eV and 25%, with differences under 50% off and 85% right in sign). RPBE met it. Trends between faces are barely tested. No measured case had a halogen, a precursor or a large ligand, or was on Mo or a silicide.", "In all 26 whole reactions that were checked against tabulated enthalpies (of metal halides, carbonyls and RuO₄), all four methods put the way from the gaseous precursor to the film too far uphill, by a mean 1.6 to 1.9 eV a molecule (47% to 57% of the mean size). Their spread doesn't show this error, and how it's shared among the steps is unknown.", "A random 162 steps were searched again on PET-MAD alone, about three times as hard and from another seed. In rev-vdW-DF2 its top was over 0.1 eV lower (about 14% of a typical barrier) in 24, and that much higher in 11. Only 10 of the lower ones were converged saddles that lead to the products, and those were at most 0.5 eV lower.", "As a test of the program alone, VASP made r²SCAN+rVV10 single points on the same structures for 1099 steps of smaller fragments without spin. Its barriers differed from our DFT code's by a mean 0.004 eV (0.6% of their mean size), and by at most 0.03."], "outcome": "The top is a saddle that was converged on DFT's forces, with a negative curvature along its mode. DFT relaxations from its two sides gave the structures before and after it. Those could stop at 0.05 eV/Å, so either may be a shelf and no true minimum. It's the highest point of a path of several stages, not all of which DFT followed. The saddle's mode hardly changes the reacting Rh–C distance, so it's mainly another motion, such as a turn, a slide or an approach to the slab.", "top_above_the_reactants_eV": {"rev-vdW-DF2": 0.17, "r²SCAN+rVV10": 0.18, "optB88-vdW": 0.09, "RPBE": 0.08, "range": "0.10 eV, 77% of their mean size (0.09 eV without RPBE)"}, "top_above_the_free_molecule_eV": {"rev-vdW-DF2": -3.45, "r²SCAN+rVV10": -4.06, "optB88-vdW": -3.47, "RPBE": -0.37, "range": "3.69 eV, 130% of their mean size (0.61 eV without RPBE)", "signs": "agree"}, "reaction_energy_eV": {"rev-vdW-DF2": -1.62, "r²SCAN+rVV10": -1.68, "optB88-vdW": -1.65, "RPBE": -1.93, "range": "0.31 eV, 18% of their mean size (0.06 eV without RPBE)", "signs": "agree"}, "rates": {"about": "By transition-state theory, at kT/h over the highest in free energy of the top and the two sides, with no tunnelling, diffusion or count of equivalent paths. Where two fragments meet, a constant is per site, and is to be multiplied by both coverages. The adsorbate's atoms vibrate harmonically on a rigid slab, with imaginary modes and those under 50 cm⁻¹ raised to that, which understates the entropy of what is loosely bound.", "°C": [200, 300, 400], "forward": {"rev-vdW-DF2_zero_point_change_to_the_top_eV": -0.04, "rev-vdW-DF2_prefactor_over_the_top_at_300_°C_per_s": "1.2e+13", "log10_rate_constant_per_s": {"rev-vdW-DF2": [11.6, 11.9, 12.1], "r²SCAN+rVV10": [11.5, 11.8, 12.0], "optB88-vdW": [12.5, 12.6, 12.7], "RPBE": [12.6, 12.7, 12.8], "range": [1.1, 0.9, 0.8], "range_without_RPBE": [1.0, 0.8, 0.7]}}, "backward": {"rev-vdW-DF2_zero_point_change_to_the_top_eV": -0.08, "rev-vdW-DF2_prefactor_over_the_top_at_300_°C_per_s": "1.1e+13", "log10_rate_constant_per_s": {"rev-vdW-DF2": [-5.3, -2.0, 0.3], "r²SCAN+rVV10": [-6.0, -2.6, -0.3], "optB88-vdW": [-4.8, -1.6, 0.6], "RPBE": [-7.6, -3.9, -1.4], "range": [2.8, 2.3, 2.0], "range_without_RPBE": [1.2, 1.0, 0.9]}}, "from_the_gas": {"about": "Of an ideal gas that is trapped at every collision, and then either leaves or takes this step, on 15 sites a nm².", "collisions_per_site_and_s_at_10_Pa": [4900.0, 4400.0, 4100.0], "log10_chance_per_collision": {"rev-vdW-DF2": [0.0, 0.0, 0.0], "r²SCAN+rVV10": [0.0, 0.0, 0.0], "optB88-vdW": [0.0, 0.0, 0.0], "RPBE": [-0.6, -1.4, -1.9], "range": [0.6, 1.4, 1.9], "range_without_RPBE": [0.0, 0.0, 0.0]}}}, "in_rev-vdW-DF2": {"apart": {"Rh(EtCp)(chd)*": "Rh to 5 Rh; C to 1 Rh (×4); C to 2 Rh", "Rh(chd)*": "Rh to 5 Rh; C to 1 Rh (×2)", "(EtCp)*": "C to 1 Rh (×5)"}, "along_the_path": {"before": {"eV_against_the_top_on_the_structures_mesh": -0.15, "parting_Rh1–C14_Å": 2.28, "bonded": "Rh to 5 Rh; C to 1 Rh (×4); C to 2 Rh"}, "top": {"eV_against_the_top_on_the_structures_mesh": 0.0, "parting_Rh1–C14_Å": 2.35, "bonded": "Rh to 5 Rh; C to 1 Rh (×6)"}, "after": {"eV_against_the_top_on_the_structures_mesh": -0.33, "parting_Rh1–C14_Å": 2.89, "bonded": "Rh to 5 Rh; C to 1 Rh (×7)"}}, "at_the_top": {"bonds_to_the_slab_Å": {"Rh1–Rh(s)": [2.59, 2.62, 2.62, 2.74, 2.74], "C9–Rh(s)": [2.19], "C10–Rh(s)": [2.17], "C16–Rh(s)": [2.36], "C18–Rh(s)": [2.21], "C20–Rh(s)": [2.28], "C22–Rh(s)": [2.16]}, "own_bonds_Å": {"C2–C6": 1.52, "C6–C9": 1.51, "C9–C10": 1.48, "C10–C12": 1.44, "Rh1–C14": 2.35, "C12–C14": 1.41, "Rh1–C16": 2.52, "C9–C16": 1.45, "C14–C16": 1.46, "C18–C20": 1.44, "C20–C22": 1.45, "C22–C24": 1.53, "C24–C27": 1.54, "Rh1–C30": 2.21, "C18–C30": 1.46, "C27–C30": 1.52}, "bader_charge_e": -0.21, "bader_charges_e": {"Rh1": 0.17, "C2": 0.02, "C6": 0.06, "C9": -0.07, "C10": -0.13, "C12": -0.02, "C14": -0.11, "C16": -0.12, "C18": -0.08, "C20": -0.11, "C22": -0.1, "C24": 0.04, "C27": 0.02, "C30": -0.1}, "work_function_eV": {"clean": 5.14, "with_it": 4.26}, "d_band_centre_of_the_bonded_atoms_when_clean_eV": -1.74, "largest_move_of_a_slab_atom_Å": 0.17, "wavenumbers_cm-1": "29i 53 66 78 94 98 102 139 149 157 170 180 186 204 224 235 258 280 320 322 364 403 474 488 527 535 557 611 635 654 658 717 752 781 789 804 819 837 847 865 873 887 910 961 965 969 999 1000 1028 1031 1042 1048 1069 1095 1122 1143 1180 1186 1234 1235 1252 1264 1295 1303 1310 1331 1344 1356 1358 1363 1376 1381 1408 1415 1417 1433 2517 2828 2854 2865 2875 2878 2906 2928 2938 2952 2956 2959 2967 3007 3075 3096 3119", "structure_Å": "Rh1 0.00 0.00 0.81; C2 -4.80 -0.18 2.75; H3 -5.81 -0.27 3.15; H4 -4.81 -0.62 1.73; H5 -4.13 -0.80 3.36; C6 -4.36 1.28 2.71; H7 -5.08 1.87 2.11; H8 -4.41 1.70 3.73; C9 -2.97 1.55 2.18; C10 -2.45 2.93 2.05; H11 -3.04 3.80 2.39; C12 -1.03 2.88 2.23; H13 -0.37 3.75 2.22; C14 -0.62 1.55 2.46; H15 0.34 1.29 2.91; C16 -1.81 0.71 2.41; H17 -1.89 -0.28 2.86; C18 1.55 -2.48 1.38; H19 0.61 -3.02 1.24; C20 2.73 -3.29 1.42; H21 2.56 -4.38 1.34; C22 3.98 -2.83 1.99; H23 4.59 -3.63 2.45; C24 3.84 -1.61 2.90; H25 4.80 -1.10 3.04; H26 3.55 -2.01 3.90; C27 2.78 -0.58 2.46; H28 3.21 0.03 1.61; H29 2.63 0.17 3.26; C30 1.44 -1.17 2.01; H31 0.67 -1.18 2.81; Rh(s) -0.30 1.37 -1.40; Rh(s) 0.22 -1.30 -1.42; Rh(s) 2.08 0.48 -0.70; Rh(s) -2.52 0.87 0.15; Rh(s) -1.94 -1.76 0.01; Rh(s) -3.04 3.53 0.05; Rh(s) 2.55 -2.22 -0.58; Rh(s) 5.02 -2.99 0.11"}}, "notes": ["Whatever has over nine atoms other than H is in a wider cell than the rest. Each energy is taken against its own cell's clean slab."], "doubts": ["Some of these results are doubtful; see the notes after them."], "notes_on_the_results": {"doubts": ["Rh(EtCp)(chd)* has a ring that lies on the slab, and holds its Rh by only one carbon, so it's well on the way to splitting."]}, "run_times": ["a search for a fragment's poses with the learned potential PET-MAD (151 atoms): 2,870 s on 16 vCPUs (Intel Xeon).", "a search for a step's saddles with the learned potential PET-MAD (151 atoms): 2,064 s on 16 vCPUs (AMD EPYC).", "rev-vdW-DF2 search for a saddle and its ends in our DFT code, with the learned potential PET-MAD choosing the steps (151 atoms): 21,655 s on 16 vCPUs (Intel Xeon).", "rev-vdW-DF2 relaxation of a slab in our DFT code (120 atoms): 124 s on 16 vCPUs (AMD EPYC).", "rev-vdW-DF2 single point on a slab in our DFT code, with a search for lower electronic states, 3 runs (120 to 151 atoms): 351 to 678 s each on 16 vCPUs (AMD EPYC, Intel Xeon).", "r²SCAN+rVV10 single point on a slab in our DFT code, with a search for lower electronic states, 2 runs (120 to 151 atoms): 295 to 411 s each on 16 vCPUs (AMD EPYC).", "optB88-vdW single point on a slab in our DFT code, with a search for lower electronic states, 2 runs (120 to 151 atoms): 85 to 282 s each on 16 vCPUs (AMD EPYC, Intel Xeon).", "RPBE single point on a slab in our DFT code, with a search for lower electronic states, 2 runs (120 to 151 atoms): 88 to 174 s each on 16 vCPUs (AMD EPYC, Intel Xeon).", "searches for saddles and their ends with a learned potential, and not DFT (151 atoms): 40 s on one shared H100.", "rev-vdW-DF2 force constants of an adsorbate by finite differences in our DFT code, 6 runs (151 atoms): 1,796 to 2,676 s each on 16 vCPUs (AMD EPYC, Intel Xeon)."]}